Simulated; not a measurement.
{"series": "The ions of PtClₙ, in the gas", "what_changes": "the number of Cl ligands, n", "about": "These values are gathered from the members' own records, and the series may have further members that aren't given here. A pair of members is compared in the methods that have both. The methods disagree on it if two put it in opposite orders, each by more than any stated margin, and it's otherwise too close to tell if one is within that margin. Signs are counted likewise. A percentage is null where the mean size is within the margin. Agreement between methods doesn't show that they're right.", "quantities": [{"quantity": "the vertical ionisation energy, in eV", "methods_and_checks": ["Single points in PySCF, in a triple-zeta basis with diffuse functions (quadruple zeta for CCSD(T)), on ωB97X-D3(BJ) structures, with a shared spin–orbit shift and, unless the value is vertical, zero-point energy. A member may never have been made. The check that follows covers only the members that are marked as within it. On 24 measured vertical ionisation energies of transition metals' compounds (d⁰ and d¹⁰ halides and oxides, metallocenes and two carbonyls), ωB97M-V is off by a mean of 0.22 eV (2.3%), which passes the limit of 5% that was set beforehand, as do its trends."], "members": [{"member": "PtCl", "ωB97M-V": 9.67, "PBE0-D3(BJ)": 9.58, "r²SCAN-D4": 9.45, "B2GP-PLYP-D3(BJ)": 9.65, "CCSD(T)": 9.65}, {"member": "PtCl2", "ωB97M-V": 10.59, "PBE0-D3(BJ)": 10.42, "r²SCAN-D4": 10.46, "B2GP-PLYP-D3(BJ)": 10.43, "CCSD(T)": 10.64}, {"member": "PtCl3", "ωB97M-V": 10.54, "PBE0-D3(BJ)": 10.19, "r²SCAN-D4": 9.9, "B2GP-PLYP-D3(BJ)": 10.11, "CCSD(T)": 10.31}, {"member": "PtCl4", "note": "In B2GP-PLYP-D3(BJ), PtCl4⁺ at the neutral's structure slid away from the electronic state that it started in.", "ωB97M-V": 10.83, "PBE0-D3(BJ)": 10.55, "r²SCAN-D4": 10.18, "B2GP-PLYP-D3(BJ)": 10.96, "CCSD(T)": 10.99}], "agreement": {"margin": 0.05, "all methods": {"on_each_member's_sign": {"agree": 4, "disagree": 0}, "on_each_pair's_order": {"agree": 4, "disagree": 1, "too_close_to_tell": 1}}, "PBE0-D3(BJ) against ωB97M-V": {"on_each_member's_sign": {"agree": 4, "disagree": 0}, "on_each_pair's_order": {"agree": 5, "disagree": 0, "too_close_to_tell": 1}, "mean_difference": -0.222, "mean_absolute_difference_as_percent_of_the_mean_size": 2.1, "mean_absolute_difference_in_changes_between_members_as_percent_of_their_mean_size": 25.2}, "r²SCAN-D4 against ωB97M-V": {"on_each_member's_sign": {"agree": 4, "disagree": 0}, "on_each_pair's_order": {"agree": 4, "disagree": 1, "too_close_to_tell": 1}, "mean_difference": -0.41, "mean_absolute_difference_as_percent_of_the_mean_size": 3.9, "mean_absolute_difference_in_changes_between_members_as_percent_of_their_mean_size": 56.1}, "B2GP-PLYP-D3(BJ) against ωB97M-V": {"on_each_member's_sign": {"agree": 4, "disagree": 0}, "on_each_pair's_order": {"agree": 5, "disagree": 0, "too_close_to_tell": 1}, "mean_difference": -0.12, "mean_absolute_difference_as_percent_of_the_mean_size": 1.8, "mean_absolute_difference_in_changes_between_members_as_percent_of_their_mean_size": 51.6}, "CCSD(T) against ωB97M-V": {"on_each_member's_sign": {"agree": 4, "disagree": 0}, "on_each_pair's_order": {"agree": 5, "disagree": 0, "too_close_to_tell": 1}, "mean_difference": -0.01, "mean_absolute_difference_as_percent_of_the_mean_size": 1.1, "mean_absolute_difference_in_changes_between_members_as_percent_of_their_mean_size": 35.1}}}, {"quantity": "the adiabatic ionisation energy, in eV", "methods_and_checks": ["Single points in PySCF, in a triple-zeta basis with diffuse functions (quadruple zeta for CCSD(T)), on ωB97X-D3(BJ) structures, with a shared spin–orbit shift and, unless the value is vertical, zero-point energy. A member may never have been made. Each ion has the lowest form that any start reached. Other isomers weren't searched for, and may lie lower. The check that follows covers only the members that are marked as within it. On 23 measured adiabatic ionisation energies of transition metals' compounds (small oxides, carbonyls, Cp compounds and three monofluorides), ωB97M-V is off by a mean of 0.22 eV (2.9%), which passes the limit of 5% that was set beforehand, as do its trends."], "members": [{"member": "PtCl", "note": "The spin–orbit shift, which is only rough for a transition metal's ions, is 0.10 eV for this value.", "ωB97M-V": 9.57, "PBE0-D3(BJ)": 9.47, "r²SCAN-D4": 9.35, "B2GP-PLYP-D3(BJ)": 9.54, "CCSD(T)": 9.55}, {"member": "PtCl2", "ωB97M-V": 10.56, "PBE0-D3(BJ)": 10.39, "r²SCAN-D4": 10.44, "B2GP-PLYP-D3(BJ)": 10.41, "CCSD(T)": 10.62}, {"member": "PtCl3", "ωB97M-V": 10.1, "PBE0-D3(BJ)": 9.86, "r²SCAN-D4": 9.65, "B2GP-PLYP-D3(BJ)": 9.68, "CCSD(T)": 9.86}, {"member": "PtCl4", "note": "PtCl4⁺ has 1 stretched or broken Pt–Cl bond (3.35 Å) and 1 new Cl–Cl contact at a bonding distance (1.98 Å). So this value isn't comparable with an intact ion's. The methods disagree on the spin of PtCl4⁺: the quartet is lower in r²SCAN-D4, by up to 0.35 eV. The relaxed PtCl4⁺ is taken as the doublet in every method. In r²SCAN-D4 the adiabatic ionisation energy is above the vertical one, by up to 0.71 eV in electronic energy, which a method's own lowest structures and states couldn't give. These are single points on ωB97X-D3(BJ)'s, so at least one of the two values is poor there.", "ωB97M-V": 10.24, "PBE0-D3(BJ)": 10.54, "r²SCAN-D4": 10.85, "B2GP-PLYP-D3(BJ)": 10.64, "CCSD(T)": 10.44}], "agreement": {"margin": 0.05, "all methods": {"on_each_member's_sign": {"agree": 4, "disagree": 0}, "on_each_pair's_order": {"agree": 5, "disagree": 1}}, "PBE0-D3(BJ) against ωB97M-V": {"on_each_member's_sign": {"agree": 4, "disagree": 0}, "on_each_pair's_order": {"agree": 5, "disagree": 1}, "mean_difference": -0.0525, "mean_absolute_difference_as_percent_of_the_mean_size": 2.0, "mean_absolute_difference_in_changes_between_members_as_percent_of_their_mean_size": 54.3}, "r²SCAN-D4 against ωB97M-V": {"on_each_member's_sign": {"agree": 4, "disagree": 0}, "on_each_pair's_order": {"agree": 5, "disagree": 1}, "mean_difference": -0.045, "mean_absolute_difference_as_percent_of_the_mean_size": 3.5, "mean_absolute_difference_in_changes_between_members_as_percent_of_their_mean_size": 105.5}, "B2GP-PLYP-D3(BJ) against ωB97M-V": {"on_each_member's_sign": {"agree": 4, "disagree": 0}, "on_each_pair's_order": {"agree": 5, "disagree": 1}, "mean_difference": -0.05, "mean_absolute_difference_as_percent_of_the_mean_size": 2.5, "mean_absolute_difference_in_changes_between_members_as_percent_of_their_mean_size": 83.0}, "CCSD(T) against ωB97M-V": {"on_each_member's_sign": {"agree": 4, "disagree": 0}, "on_each_pair's_order": {"agree": 6, "disagree": 0}, "mean_difference": 0.0, "mean_absolute_difference_as_percent_of_the_mean_size": 1.3, "mean_absolute_difference_in_changes_between_members_as_percent_of_their_mean_size": 45.0}}}, {"quantity": "the adiabatic electron affinity, in eV", "methods_and_checks": ["Single points in PySCF, in a triple-zeta basis with diffuse functions (quadruple zeta for CCSD(T)), on ωB97X-D3(BJ) structures, with a shared spin–orbit shift and, unless the value is vertical, zero-point energy. A member may never have been made. Each ion has the lowest form that any start reached. Other isomers weren't searched for, and may lie lower. The check that follows covers only the members that are marked as within it. On 36 measured adiabatic electron affinities of transition metals' compounds (mostly oxides and carbonyls, with only two halides), ωB97M-V is off by a mean of 0.20 eV (9.8%), which passes the limit of 12% that was set beforehand, as do its trends."], "members": [{"member": "PtCl", "note": "ωB97M-V is 0.39 eV from CCSD(T) for this value, so the main value is unsure. The spin–orbit shift, which is only rough for a transition metal's ions, is 0.31 eV for this value.", "ωB97M-V": 2.03, "PBE0-D3(BJ)": 2.16, "r²SCAN-D4": 2.38, "B2GP-PLYP-D3(BJ)": 2.37, "CCSD(T)": 2.42}, {"member": "PtCl2", "ωB97M-V": 3.62, "PBE0-D3(BJ)": 3.41, "r²SCAN-D4": 3.23, "B2GP-PLYP-D3(BJ)": 3.58, "CCSD(T)": 3.59}, {"member": "PtCl3", "ωB97M-V": 4.27, "PBE0-D3(BJ)": 4.02, "r²SCAN-D4": 3.82, "B2GP-PLYP-D3(BJ)": 4.15, "CCSD(T)": 4.24}, {"member": "PtCl4", "ωB97M-V": 5.4, "PBE0-D3(BJ)": 4.96, "r²SCAN-D4": 4.71, "B2GP-PLYP-D3(BJ)": 4.95, "CCSD(T)": 5.25}], "agreement": {"margin": 0.05, "all methods": {"on_each_member's_sign": {"agree": 4, "disagree": 0}, "on_each_pair's_order": {"agree": 6, "disagree": 0}}, "PBE0-D3(BJ) against ωB97M-V": {"on_each_member's_sign": {"agree": 4, "disagree": 0}, "on_each_pair's_order": {"agree": 6, "disagree": 0}, "mean_difference": -0.193, "mean_absolute_difference_as_percent_of_the_mean_size": 6.7, "mean_absolute_difference_in_changes_between_members_as_percent_of_their_mean_size": 16.3}, "r²SCAN-D4 against ωB97M-V": {"on_each_member's_sign": {"agree": 4, "disagree": 0}, "on_each_pair's_order": {"agree": 6, "disagree": 0}, "mean_difference": -0.295, "mean_absolute_difference_as_percent_of_the_mean_size": 12.3, "mean_absolute_difference_in_changes_between_members_as_percent_of_their_mean_size": 29.6}, "B2GP-PLYP-D3(BJ) against ωB97M-V": {"on_each_member's_sign": {"agree": 4, "disagree": 0}, "on_each_pair's_order": {"agree": 6, "disagree": 0}, "mean_difference": -0.0675, "mean_absolute_difference_as_percent_of_the_mean_size": 6.2, "mean_absolute_difference_in_changes_between_members_as_percent_of_their_mean_size": 22.8}, "CCSD(T) against ωB97M-V": {"on_each_member's_sign": {"agree": 4, "disagree": 0}, "on_each_pair's_order": {"agree": 6, "disagree": 0}, "mean_difference": 0.045, "mean_absolute_difference_as_percent_of_the_mean_size": 3.9, "mean_absolute_difference_in_changes_between_members_as_percent_of_their_mean_size": 15.1}}}, {"quantity": "the peak of the total cross section for ionisation by electrons, in Å²", "methods_and_checks": ["The binary-encounter-Bethe (BEB) model, on PySCF's Hartree–Fock orbitals with its threshold moved to DFT's ionisation energy, or on G₀W₀'s levels from ωB97X-D3(BJ). Both have core potentials beyond Ne. On 1 measured peak cross section of a transition metal's compound, BEB on Hartree–Fock's levels is off by 0.30 Å² (2.0%), but that is too few to judge."], "members": [{"member": "PtCl", "BEB on Hartree–Fock's levels": 9.9, "BEB on G₀W₀'s levels": 11.2}, {"member": "PtCl2", "BEB on Hartree–Fock's levels": 10.7, "BEB on G₀W₀'s levels": 12.8}, {"member": "PtCl3", "BEB on Hartree–Fock's levels": 13.5, "BEB on G₀W₀'s levels": 16.2}, {"member": "PtCl4", "BEB on Hartree–Fock's levels": 15.9, "BEB on G₀W₀'s levels": 19.5}], "agreement": {"BEB on G₀W₀'s levels against BEB on Hartree–Fock's levels": {"on_each_member's_sign": {"agree": 4, "disagree": 0}, "on_each_pair's_order": {"agree": 6, "disagree": 0}, "mean_difference": 2.42, "mean_absolute_difference_as_percent_of_the_mean_size": 19.4, "mean_absolute_difference_in_changes_between_members_as_percent_of_their_mean_size": 36.1}}}, {"quantity": "the mean static electronic polarisability, in Å³", "methods_and_checks": ["ωB97M-V without its VV10 term, in PySCF, with all electrons in x2c-TZVPPall and diffuse functions. The polarisability is the electronic part alone, from the dipole in small static fields. The check that follows covers only the members that are marked as within it. On 16 measured polarisabilities (of hydrides, halides, three metallocenes and OsO4), ωB97M-V is off by a mean of 0.31 Å³ (3.6%), which passes the limit of 6% that was set beforehand, as do its trends."], "members": [{"member": "PtCl", "ωB97M-V": 7.82}, {"member": "PtCl2", "ωB97M-V": 10.4}, {"member": "PtCl3", "ωB97M-V": 13.5}, {"member": "PtCl4", "ωB97M-V": 21.9}]}]}